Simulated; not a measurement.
{"formula": "BaP10", "space_group": "Cmc2_1", "property": "infrared spectrum", "method": {"name": "r²SCAN, from the harmonic vibrations at Γ and the Born charges", "program": "dft", "known_error": "In our tests of r²SCAN on 200 measured infrared and Raman lines of 41 crystals, half of the frequencies were within 1.6% and nine in ten within 7%, soft ones worst, but no intensity was compared with a measurement."}, "notes": ["By symmetry, the optical modes are 13A2, seen in Raman spectra alone; and 19A1 + 12B1 + 19B2, seen in both Raman and infrared spectra.", "Only a few kinds of bond are examined in naming a mode's motion, so it may also stretch others.", "The lines are at their harmonic, transverse frequencies. Stability away from Γ wasn't calculated. Intensities are areas, averaged over directions and for a mole of the formula as it's written. A relative one has the largest as 100, and is null where symmetry forbids the line. Brackets give the direction of the field that is absorbed. Only the main shares of the kinetic energy are given.", "The remaining notes are on the crystal's structure and ground state.", "The gap in r²SCAN is typically 20 to 30% too narrow, by our tests."], "caution": "Some of these results are doubtful; see the notes after them.", "values": {"infrared_active_lines": 50, "strongest_line_cm-1": 98, "its_intensity_km_per_mol": 105, "total_intensity_km_per_mol": 720, "highest_polar_longitudinal_frequency_cm-1": 484, "lines": [{"frequency_cm-1": 43, "symmetry": "A2", "relative_intensity": null, "raman_active": true, "kinetic_energy": "Ba 86%"}, {"frequency_cm-1": 48, "symmetry": "A1 (∥ c)", "relative_intensity": 5, "raman_active": true, "kinetic_energy": "Ba 57%, P 43%"}, {"frequency_cm-1": 57, "symmetry": "B1 (∥ a)", "relative_intensity": 55, "raman_active": true, "kinetic_energy": "Ba 68%, P 32%"}, {"frequency_cm-1": 60, "symmetry": "B2 (∥ b)", "relative_intensity": 9, "raman_active": true, "kinetic_energy": "Ba 94%"}, {"frequency_cm-1": 62, "symmetry": "A1 (∥ c)", "relative_intensity": 50, "raman_active": true, "kinetic_energy": "P 53%, Ba 47%"}, {"frequency_cm-1": 69, "symmetry": "A2", "relative_intensity": null, "raman_active": true, "kinetic_energy": "P 88%"}, {"frequency_cm-1": 84, "symmetry": "B2 (∥ b)", "relative_intensity": 9, "raman_active": true, "kinetic_energy": "P 95%"}, {"frequency_cm-1": 88, "symmetry": "A1 (∥ c)", "relative_intensity": 3, "raman_active": true, "kinetic_energy": "P 86%"}, {"frequency_cm-1": 97, "symmetry": "A1 (∥ c)", "relative_intensity": 11, "raman_active": true, "kinetic_energy": "P 58%, Ba 42%"}, {"frequency_cm-1": 98, "symmetry": "B2 (∥ b)", "relative_intensity": 100, "raman_active": true, "kinetic_energy": "Ba 62%, P 38%"}, {"frequency_cm-1": 109, "symmetry": "B2 (∥ b)", "relative_intensity": 4, "raman_active": true, "kinetic_energy": "P 95%"}, {"frequency_cm-1": 119, "symmetry": "A2", "relative_intensity": null, "raman_active": true, "kinetic_energy": "P 99%"}, {"frequency_cm-1": 120, "symmetry": "B1 (∥ a)", "relative_intensity": 0, "raman_active": true, "kinetic_energy": "P 100%"}, {"frequency_cm-1": 127, "symmetry": "A2", "relative_intensity": null, "raman_active": true, "kinetic_energy": "P 100%"}, {"frequency_cm-1": 135, "symmetry": "B1 (∥ a)", "relative_intensity": 13, "raman_active": true, "kinetic_energy": "P 100%"}, {"frequency_cm-1": 136, "symmetry": "A1 (∥ c)", "relative_intensity": 4, "raman_active": true, "kinetic_energy": "P 94%"}, {"frequency_cm-1": 141, "symmetry": "A2", "relative_intensity": null, "raman_active": true, "kinetic_energy": "P 100%"}, {"frequency_cm-1": 152, "symmetry": "B2 (∥ b)", "relative_intensity": 0, "raman_active": true, "kinetic_energy": "P 100%"}, {"frequency_cm-1": 159, "symmetry": "B1 (∥ a)", "relative_intensity": 46, "raman_active": true, "kinetic_energy": "P 100%"}, {"frequency_cm-1": 162, "symmetry": "B2 (∥ b)", "relative_intensity": 8, "raman_active": true, "kinetic_energy": "P 98%"}, {"frequency_cm-1": 177, "symmetry": "B1 (∥ a)", "relative_intensity": 63, "raman_active": true, "kinetic_energy": "P 100%"}, {"frequency_cm-1": 178, "symmetry": "A1 (∥ c)", "relative_intensity": 0, "raman_active": true, "kinetic_energy": "P 98%"}, {"frequency_cm-1": 182, "symmetry": "B2 (∥ b)", "relative_intensity": 0, "raman_active": true, "kinetic_energy": "P 100%"}, {"frequency_cm-1": 185, "symmetry": "A2", "relative_intensity": null, "raman_active": true, "kinetic_energy": "P 100%"}, {"frequency_cm-1": 202, "symmetry": "A1 (∥ c)", "relative_intensity": 9, "raman_active": true, "kinetic_energy": "P 99%"}, {"frequency_cm-1": 219, "symmetry": "A1 (∥ c)", "relative_intensity": 7, "raman_active": true, "kinetic_energy": "P 100%"}, {"frequency_cm-1": 236, "symmetry": "B2 (∥ b)", "relative_intensity": 12, "raman_active": true, "kinetic_energy": "P 100%"}, {"frequency_cm-1": 247, "symmetry": "B1 (∥ a)", "relative_intensity": 40, "raman_active": true, "kinetic_energy": "P 100%"}, {"frequency_cm-1": 251, "symmetry": "A2", "relative_intensity": null, "raman_active": true, "kinetic_energy": "P 99%"}, {"frequency_cm-1": 263, "symmetry": "B1 (∥ a)", "relative_intensity": 0, "raman_active": true, "kinetic_energy": "P 100%"}, {"frequency_cm-1": 265, "symmetry": "A2", "relative_intensity": null, "raman_active": true, "kinetic_energy": "P 100%"}, {"frequency_cm-1": 292, "symmetry": "B2 (∥ b)", "relative_intensity": 0, "raman_active": true, "kinetic_energy": "P 100%"}, {"frequency_cm-1": 295, "symmetry": "B2 (∥ b)", "relative_intensity": 2, "raman_active": true, "kinetic_energy": "P 100%"}, {"frequency_cm-1": 298, "symmetry": "A1 (∥ c)", "relative_intensity": 0, "raman_active": true, "kinetic_energy": "P 100%"}, {"frequency_cm-1": 301, "symmetry": "A1 (∥ c)", "relative_intensity": 0, "raman_active": true, "kinetic_energy": "P 100%"}, {"frequency_cm-1": 380, "symmetry": "B2 (∥ b)", "relative_intensity": 1, "raman_active": true, "kinetic_energy": "P 100%", "motion": "stretches P–P"}, {"frequency_cm-1": 380, "symmetry": "B1 (∥ a)", "relative_intensity": 3, "raman_active": true, "kinetic_energy": "P 100%", "motion": "stretches P–P"}, {"frequency_cm-1": 382, "symmetry": "A2", "relative_intensity": null, "raman_active": true, "kinetic_energy": "P 100%", "motion": "stretches P–P"}, {"frequency_cm-1": 382, "symmetry": "A1 (∥ c)", "relative_intensity": 6, "raman_active": true, "kinetic_energy": "P 100%", "motion": "stretches P–P"}, {"frequency_cm-1": 397, "symmetry": "A2", "relative_intensity": null, "raman_active": true, "kinetic_energy": "P 100%", "motion": "stretches P–P"}, {"frequency_cm-1": 399, "symmetry": "B1 (∥ a)", "relative_intensity": 56, "raman_active": true, "kinetic_energy": "P 100%", "motion": "stretches P–P"}, {"frequency_cm-1": 399, "symmetry": "A1 (∥ c)", "relative_intensity": 0, "raman_active": true, "kinetic_energy": "P 100%", "motion": "stretches P–P"}, {"frequency_cm-1": 403, "symmetry": "A1 (∥ c)", "relative_intensity": 7, "raman_active": true, "kinetic_energy": "P 100%", "motion": "stretches P–P"}, {"frequency_cm-1": 403, "symmetry": "B2 (∥ b)", "relative_intensity": 1, "raman_active": true, "kinetic_energy": "P 100%", "motion": "stretches P–P"}, {"frequency_cm-1": 405, "symmetry": "B2 (∥ b)", "relative_intensity": 3, "raman_active": true, "kinetic_energy": "P 100%", "motion": "stretches P–P"}, {"frequency_cm-1": 417, "symmetry": "A1 (∥ c)", "relative_intensity": 82, "raman_active": true, "kinetic_energy": "P 100%", "motion": "stretches P–P"}, {"frequency_cm-1": 417, "symmetry": "A2", "relative_intensity": null, "raman_active": true, "kinetic_energy": "P 100%", "motion": "stretches P–P"}, {"frequency_cm-1": 419, "symmetry": "B2 (∥ b)", "relative_intensity": 0, "raman_active": true, "kinetic_energy": "P 100%", "motion": "stretches P–P"}, {"frequency_cm-1": 419, "symmetry": "B1 (∥ a)", "relative_intensity": 0, "raman_active": true, "kinetic_energy": "P 100%", "motion": "stretches P–P"}, {"frequency_cm-1": 424, "symmetry": "A1 (∥ c)", "relative_intensity": 43, "raman_active": true, "kinetic_energy": "P 100%", "motion": "stretches P–P"}, {"frequency_cm-1": 430, "symmetry": "B1 (∥ a)", "relative_intensity": 18, "raman_active": true, "kinetic_energy": "P 100%", "motion": "stretches P–P"}, {"frequency_cm-1": 433, "symmetry": "A2", "relative_intensity": null, "raman_active": true, "kinetic_energy": "P 100%", "motion": "stretches P–P"}, {"frequency_cm-1": 434, "symmetry": "B2 (∥ b)", "relative_intensity": 1, "raman_active": true, "kinetic_energy": "P 100%", "motion": "stretches P–P"}, {"frequency_cm-1": 447, "symmetry": "B2 (∥ b)", "relative_intensity": 4, "raman_active": true, "kinetic_energy": "P 100%", "motion": "stretches P–P"}, {"frequency_cm-1": 451, "symmetry": "A1 (∥ c)", "relative_intensity": 3, "raman_active": true, "kinetic_energy": "P 100%", "motion": "stretches P–P"}, {"frequency_cm-1": 452, "symmetry": "A2", "relative_intensity": null, "raman_active": true, "kinetic_energy": "P 100%", "motion": "stretches P–P"}, {"frequency_cm-1": 454, "symmetry": "B1 (∥ a)", "relative_intensity": 0, "raman_active": true, "kinetic_energy": "P 100%", "motion": "stretches P–P"}, {"frequency_cm-1": 458, "symmetry": "A1 (∥ c)", "relative_intensity": 1, "raman_active": true, "kinetic_energy": "P 100%", "motion": "stretches P–P"}, {"frequency_cm-1": 461, "symmetry": "B2 (∥ b)", "relative_intensity": 5, "raman_active": true, "kinetic_energy": "P 100%", "motion": "stretches P–P"}, {"frequency_cm-1": 471, "symmetry": "B2 (∥ b)", "relative_intensity": 0, "raman_active": true, "kinetic_energy": "P 100%", "motion": "stretches P–P"}, {"frequency_cm-1": 478, "symmetry": "A1 (∥ c)", "relative_intensity": 0, "raman_active": true, "kinetic_energy": "P 100%", "motion": "stretches P–P"}, {"frequency_cm-1": 482, "symmetry": "A1 (∥ c)", "relative_intensity": 1, "raman_active": true, "kinetic_energy": "P 100%", "motion": "stretches P–P"}, {"frequency_cm-1": 484, "symmetry": "B2 (∥ b)", "relative_intensity": 1, "raman_active": true, "kinetic_energy": "P 100%", "motion": "stretches P–P"}]}, "structure": {"cell": {"a": 6.485, "b": 12.864, "c": 12.119}, "sites": [["Ba", "4a", 0, 0.1868, 0], ["P", "4a", 0, 0.0682, 0.4482], ["P", "4a", 0, 0.0907, 0.726], ["P", "4a", 0, 0.1879, 0.5779], ["P", "4a", 0, 0.3901, 0.4005], ["P", "4a", 0, 0.4087, 0.2234], ["P", "4a", 0, 0.4471, 0.9404], ["P", "8b", 0.2453, 0.3746, 0.8409], ["P", "8b", 0.2496, 0.0228, 0.1906]], "relaxed_in": "r²SCAN", "starting_structure": "a calculated one from the Materials Project"}, "ground_state": {"method": "r²SCAN", "program": "dft", "energy_above_hull_meV_per_atom": 0, "magnetic_order": "none"}, "notes_on_the_results": {"notes": ["The second strongest line, at 417 cm⁻¹, is 82% as strong as the strongest, so a small error could make them change places.", "The Born charges, as means over directions and each element's atoms, are 3.07 for Ba and −0.31 for P. A line's dipole needn't follow from the mean Born charges, since their principal values run from −1.91 to 0.85 for P."]}, "run_times": {"this_property": ["r²SCAN DFPT Γ-point phonons, permittivity and Born charges with their ground state (22 atoms, 48 k-points, further k-points of its own for the field's response): 2.4 min on 16 vCPUs (AMD EPYC)."]}}